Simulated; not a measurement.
{"subject": "a clean grain boundary", "material": "Au (fcc)", "boundary": "Σ51 (551)[1-10] symmetric tilt boundary", "method": "Plane-wave PAW DFT in our DFT code, at 0 K, without vibrations or spin–orbit coupling. The cell is a periodic bicrystal of 44 atoms, with two equivalent boundaries about 13 Å apart. r²SCAN relaxed its atoms (to 0.01 eV/Å, from a shaken start in place of the program's test for saddles) and its third vector, with the other two held at r²SCAN's bulk lattice. The boundary's energy is the bicrystal's excess over the perfect crystal, on the same k-points in the plane. The work of separation is the energy to part one boundary into two faces in the same repeat, so it has no plastic work and no larger reconstruction. The faces are as the cut leaves them, and may keep part of the boundary. r²SCAN relaxed the faces on a coarser mesh, and their energy is on the bicrystal's. The values in PBEsol and RPBE are single points on r²SCAN's structures, scaled evenly to each method's own bulk volume. The bicrystal's mesh has 144 k-points, a Gaussian smearing of 0.15 eV is extrapolated to none, and the smooth cutoff's middle is 450 eV in r²SCAN, 450 eV in PBEsol and 450 eV in RPBE. The search for lower electronic states was on for these energies.", "search": "Potentials only proposed the structures. 9,326 trials, many with annealing, varied the grains' slide and the boundary's number of atoms, in repeats of up to 2 coincidence cells. Most ran on the learned potential NEP89, and the learned potential PET-MAD ranked the best. The first two searches, which were independent, did not end on the same energy. r²SCAN relaxed 4 candidates, and this is the lowest that ended soundly, or the simplest within 0.003 J/m² plus 0.7% of it. The cut is the weakest that the potential found among 28 flat and wavy ones, with the two weakest compared in r²SCAN.", "lab_check": "This sort missed its lab check, of clean boundaries in metals. The median of three of our higher-energy boundaries stood for a polycrystal. The energies were measured hot, and ours are at 0 K. Works of separation are unchecked.", "our_tests": "These are of samples from all our crystals. Of 62 boundaries searched again, about three times as long and from other seeds, 4 fell by 3 to 5% in energy and no other by over 1%. In 30, grains 1.7 times as thick changed the energy by 1.3% on average (at most 6.5%), and the excess volume by 0.03 Å (10% of its mean). Relaxing 13 again, with no symmetry and the program's own tolerances and test for saddles, left 12 within 0.5%, while one grain of the other transformed. On six, VASP's r²SCAN was within 3% of our DFT code's in the work of separation, and in the energy within 4%, or 0.003 J/m² for a twin of 0.02.", "doubts": ["Some of these results are doubtful; see the notes after them."], "geometry": {"relation": "The upper grain is the lower one turned by 180° about the boundary's normal.", "disorientation_deg": 16.1, "lower_grain's_directions": {"x": "[1-10]", "y": "[1 1 -10]"}, "r²SCAN_lattice_constants_A": [4.124, 4.124, 4.124], "in_series": ["symmetric tilt about [1-10], at 163.9° (the tilt angle, which is 0° on (001))"]}, "boundary_energy_J_m2": {"r²SCAN": 0.322, "PBEsol": 0.436, "RPBE": 0.268}, "work_of_separation_J_m2": {"r²SCAN": 1.68, "PBEsol": 1.88, "RPBE": 0.94}, "agreement": "The methods agree on the sign of the boundary's energy, and span 52% of r²SCAN's value. The methods agree on the sign of the work of separation, and span 56% of r²SCAN's value.", "r²SCAN_plain_faces": {"about": "r²SCAN relaxed the perfect crystal's slab, 14 Å thick or more and in its smallest repeat, at the flat cut on this plane that the potential found weakest. Where the grains' planes differ, it's the mean of their two slabs. The work to those faces is the work of that cleaving less the boundary's energy.", "work_of_cleaving_the_perfect_crystal_J_m2": 2.09, "work_of_separation_to_those_faces_J_m2": 1.77}, "r²SCAN_form": {"about": "A bond joins atoms within 3.52 Å. An atom is disturbed if its nearest shells, of twelve or more atoms, lie, as a root mean square, over a tenth of the shortest bond from their places in either grain. A hole's radius is the distance from its middle to the nearest nucleus. Counts are for one boundary.", "excess_volume_A3_per_A2": 0.27, "repeat_in_coincidence_cells": 1, "repeat's_area_A2": 30.4, "the_boundary's_plane_is": "no mirror or glide plane", "disturbed_atoms_per_nm2": 19.8, "net_bonds_missing_per_nm2": 9.9, "bonds_cut_in_separation_per_nm2": 39.5, "shortest_distances_A": {"bicrystal": {"Au–Au": 2.68}, "bulk": {"Au–Au": 2.92}}, "roomiest_hole's_radius_A": {"bicrystal": 2.26, "bulk": 2.06}}, "r²SCAN_sites": {"about": "The 12 most disturbed of the boundary's unlike sites, and then the bulk's.", "columns": ["element", "height_over_the_boundary_A", "in_each_repeat", "bonds", "shortest_bond_A", "mean_bond_A", "voronoi_volume_A3", "bader_charge_e"], "rows": [["Au", 1.17, 1, 10, 2.68, 2.85, 17.9, -0.03], ["Au", -1.51, 1, 10, 2.68, 2.85, 18.0, -0.02], ["Au", -0.21, 1, 12, 2.91, 2.98, 18.7, 0.01], ["Au", 1.63, 1, 11, 2.8, 2.98, 19.5, 0.0], ["Au", -2.06, 1, 11, 2.8, 2.96, 19.2, 0.0], ["Au", -0.18, 1, 12, 2.85, 2.91, 17.5, 0.0], ["Au", 1.27, 1, 12, 2.88, 2.94, 18.0, 0.0], ["Au", 3.86, 1, 12, 2.71, 2.96, 17.9, 0.0], ["Au", -1.65, 1, 12, 2.88, 2.94, 17.9, 0.0], ["Au", -4.2, 1, 12, 2.72, 2.95, 17.9, 0.0], ["Au", 2.67, 1, 12, 2.85, 2.92, 17.6, 0.0], ["Au", -3.02, 1, 12, 2.85, 2.92, 17.6, 0.0], ["Au", "bulk", null, 12, 2.92, 2.92, 17.5, 0.0]]}, "r²SCAN_other_forms": [{"repeat_in_coincidence_cells": 1, "boundary_energy_J_m2": 0.332, "excess_volume_A3_per_A2": 0.32}, {"repeat_in_coincidence_cells": 1, "boundary_energy_J_m2": 0.332, "excess_volume_A3_per_A2": 0.31}], "r²SCAN_structure": {"about": "The relaxed bicrystal, in Cartesian Å. One boundary lies at z = 12.98, and the other at about 0.", "cell": [[2.916, 0.0, 0.0], [-1.458, 10.414, 0.0], [0.0, 0.0, 25.954]], "atoms": ["Au 2.19 2.45 1.17", "Au 0.73 8.62 1.27", "Au 0.73 4.79 1.63", "Au 0.73 0.43 2.67", "Au -0.73 6.82 2.99", "Au 2.19 2.77 3.86", "Au 0.73 8.99 4.27", "Au 0.73 5.02 4.77", "Au 0.73 0.87 5.49", "Au -0.73 7.16 5.97", "Au 2.19 3.19 6.64", "Au 0.73 9.46 7.14", "Au 0.73 5.34 7.81", "Au 0.73 1.37 8.35", "Au -0.73 7.57 8.78", "Au 2.19 3.55 9.61", "Au 0.73 9.94 9.95", "Au 0.73 5.62 10.92", "Au 0.73 1.76 11.33", "Au -0.73 7.95 11.47", "Au 2.19 3.90 12.77", "Au 0.73 10.13 12.80", "Au -0.73 7.96 14.15", "Au 0.73 1.79 14.25", "Au 0.73 5.62 14.61", "Au 0.73 9.98 15.64", "Au 2.19 3.59 15.96", "Au -0.73 7.64 16.84", "Au 0.73 1.43 17.24", "Au 0.73 5.40 17.74", "Au 0.73 9.54 18.47", "Au 2.19 3.25 18.95", "Au -0.73 7.22 19.62", "Au 0.73 0.95 20.11", "Au 0.73 5.07 20.79", "Au 0.73 9.04 21.32", "Au 2.19 2.84 21.75", "Au -0.73 6.86 22.59", "Au 0.73 0.47 22.93", "Au 0.73 4.79 23.89", "Au 0.73 8.65 24.31", "Au 2.19 2.47 24.45", "Au -0.73 6.51 25.74", "Au 0.73 0.28 25.77"]}, "notes_on_the_results": {"doubts": ["Few or none of the search's random starts led straight to this form, so a lower one may well exist.", "With all its atoms free, the cleaved cell's thin grains or its second boundary changed, and r²SCAN's work of separation was 1.44 J/m². So the half of it around that boundary was held, which can leave the work a few per cent high.", "On the final mesh the cleaved cell has a force of 0.2 eV/Å left, counting its held atoms."]}, "run_times": ["search for the boundary's low forms, on the learned potential NEP89 (in LAMMPS) and the learned potential PET-MAD, 4 runs: 486 to 1,059 s each on 16 vCPUs (AMD EPYC, Intel Xeon).", "r²SCAN relaxation of the bulk, in our DFT code (1 atoms): 11 s on 16 vCPUs (AMD EPYC).", "r²SCAN relaxation of one form of the boundary, with single points of it and of the perfect crystal, in our DFT code, 4 runs (42 to 86 atoms): 207 to 403 s each on 16 vCPUs (AMD EPYC, AMD EPYC 9755, Intel Xeon).", "r²SCAN single points of the bicrystal and the perfect crystal, in our DFT code, 3 runs (22 to 24 atoms): 1,125 to 1,648 s each on 16 vCPUs (AMD EPYC, AMD EPYC 9755, Intel Xeon).", "search for the weakest cut, on the learned potential PET-MAD, 2 runs (44 atoms): 42 to 55 s each on 16 vCPUs (AMD EPYC).", "r²SCAN relaxation and single point of the cleaved cell, in our DFT code, 5 runs (25 to 44 atoms): 287 to 1,569 s each on 16 vCPUs (AMD EPYC, Intel Xeon, Intel Xeon 6975P-C).", "PBEsol relaxation of the bulk, in our DFT code (1 atoms): 11 s on 16 vCPUs (AMD EPYC).", "PBEsol single points of the bicrystal and the perfect crystal, in our DFT code (22 atoms): 361 s on 16 vCPUs (AMD EPYC).", "PBEsol single point of the cleaved cell, in our DFT code (44 atoms): 470 s on 16 vCPUs (Intel Xeon).", "RPBE relaxation of the bulk, in our DFT code (1 atoms): 11 s on 16 vCPUs (AMD EPYC).", "RPBE single points of the bicrystal and the perfect crystal, in our DFT code (22 atoms): 331 s on 16 vCPUs (AMD EPYC).", "RPBE single point of the cleaved cell, in our DFT code (44 atoms): 329 s on 16 vCPUs (AMD EPYC).", "search for the perfect crystal's weakest flat cut, on the learned potential PET-MAD (25 atoms): 18 s on 8 vCPUs (AMD EPYC)."]}